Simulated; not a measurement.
{"formula": "Ba3Bi2ZnO9", "space_group": "P-3m1", "property": "orbital make-up of the electronic states", "method": {"name": "r²SCAN, with Löwdin's projections of the states", "program": "our DFT code", "known_error": "In our tests on 61 crystals, our DFT code and VASP agreed within 0.05 eV on a centre and 1 point on a share nine times in ten, but another choice of orbitals often changes a share by 10 to 60% of itself, and typically moves a centre by 0.1 eV, or by 0.3 for an early metal's d and 0.7 for a metal's p."}, "notes": ["Our DFT code projects the states on free atoms' orbitals, made orthogonal by Löwdin's method, and our own script averages over energy, so counts and shares are approximate.", "A shell's centre is the mean energy of the middle 80% of its filled states, over all its element's atoms, and its marks are the means around their 10% and 90% points. Its count includes its share of the bonds, so a formally empty shell has one too.", "What a shell has below the lowest energy that is counted, as in the 2s bands of N, O and F, is left out, so its count can be short.", "In our tests against measurement (in arXiv:1505.05245 and arXiv:2007.11150), r²SCAN put the d states of Zn and Cd 1.6 to 3.2 eV too high.", "Densities of states are of both spins, and are converged to about 5%, except beside narrow peaks and in dips. Those at the Fermi level are averaged over about 0.1 eV, so beside a steep edge they take in its tail.", "The rest of the states lies in shells that aren't named, such as most elements' outer s, or in no orbital, as between the atoms. Most metals' empty p shells aren't projected on, so their neighbours' counts and shares take in part of that weight.", "The empty d shell of Ba is projected on for the shares, and not for the counts.", "The d shell of Ba is wide enough to take in part of the neighbours' states, so its weight at the Fermi level can be too high.", "These states are calculated without spin–orbit coupling, which would split Ba 5p and Bi 6p."], "caution": "Some of these results are doubtful; see the notes after them.", "structure": {"cell": {"a": 5.933, "c": 7.294}, "sites": [["Ba", "1a", 0, 0, 0], ["Ba", "2d", "1/3", "2/3", 0.3424], ["Bi", "2d", "1/3", "2/3", 0.8221], ["Zn", "1b", 0, 0, 0.5], ["O", "3e", 0.5, 0, 0], ["O", "6i", 0.1652, 0.8348, 0.6676]], "relaxed_in": "r²SCAN", "starting_structure": "a calculated one, made by putting other elements into a structure from the Materials Project or the Crystallography Open Database and relaxing it with the learned potential PET-OMat"}, "values": {"filled_shells": {"Ba 5p": {"electrons_per_atom": 5.9, "centre_eV": -10.5, "lower_mark_eV": -10.7, "upper_mark_eV": -9.9}, "Bi 6s": {"electrons_per_atom": 1.0, "centre_eV": -8.79, "lower_mark_eV": -10.0, "upper_mark_eV": -5.5}, "Bi 6p": {"electrons_per_atom": 1.1, "centre_eV": -3.98, "lower_mark_eV": -6.6, "upper_mark_eV": -1.6}, "Zn 3d": {"electrons_per_atom": 9.9, "centre_eV": -4.37, "lower_mark_eV": -5.1, "upper_mark_eV": -2.3}, "O 2p": {"electrons_per_atom": 5.2, "centre_eV": -1.68, "lower_mark_eV": -5.0, "upper_mark_eV": -0.4}}, "states_at_the_fermi_level_per_eV_per_atom": 0.093, "mean_states_per_eV_per_atom_in_ranges_from_the_fermi_level": {"−1.5 to 0 eV": 1.21, "−0.3 to 0 eV": 0.74, "0 to 0.3 eV": 0.021, "0 to 1.5 eV": 0.028}, "shares_at_the_fermi_level_percent": {"O 2p": 87, "Zn 3d": 9, "Bi 6s": 1, "Ba 5d": 1, "the rest": 3}, "states_at_the_fermi_level_per_eV_per_atom_of_its_element": {"Ba 5d": 0.003, "Bi 6s": 0.005, "Bi 6p": 0.003, "Zn 3d": 0.12, "O 2p": 0.14}}, "ground_state": {"method": "r²SCAN", "program": "our DFT code", "energy_above_hull_meV_per_atom": 0, "magnetic_order": "none"}, "notes_on_the_results": {"notes": ["Energies are from the Fermi level, and states are counted down to −12 eV, or −17 for Ba 5p, Bi 6s and Zn 3d. A shell may have gaps between its marks, so its centre is a mean and needn't be a level. Weight in a distant band can pull a mark far out, and the centre too.", "Averaged over about 0.1 eV, the curve that gives the ranges' means has 0.255 at its own Fermi level, so the figures at the Fermi level depend much on how the states are smeared and sampled.", "Within 1.5 eV of the Fermi level the density of states, per eV and atom and averaged over about 0.1 eV, is highest (1.62) at −1.35 eV. It stays above half of that from −1.73 to −0.18 eV, which reaches beyond those 1.5 eV. Within 1.5 eV of the Fermi level it is lowest (0.014) at +0.25 eV.", "The remaining notes are on the crystal's structure and ground state.", "The ground state's bands, in r²SCAN, touch or overlap only slightly, and that functional can close a real gap.", "Spin–orbit coupling takes the ground state's density of states at the Fermi level from 0.09 to 0.07 per eV per atom."]}, "run_times": {"this_property": ["Our DFT code, r²SCAN single point with density of states, 2 runs (15 atoms, 245 k-points, 1,521-point k-mesh for the density of states): 23 to 24 s each on 16 vCPUs (AMD EPYC).", "Of these, the runs added for the analysis of the shells (methods run: r²SCAN) used 6.4 vCPU-minutes.", "Of these, the runs added for the analysis of the Fermi level (methods run: r²SCAN) used 6.1 vCPU-minutes.", "A calculation may also rest on runs that weren't added for it."]}}